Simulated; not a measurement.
{"formula": "C32H28N6NiO4", "space_group": "P-1", "property": "effective masses", "method": {"name": "r²SCAN+rVV10 without spin–orbit coupling or phonons, as the bare bands' conductivity masses, averaged over each edge's carriers at 300 K", "program": "The DFT code and BoltzTraP2 26.3.1"}, "notes": ["A carrier's mass is the harmonic mean over directions.", "The distance to the next band is the least at one k-point, among the states within 0.1 eV of the edge.", "A density-of-states mass is that of one band with both spins which would hold as many carriers.", "The moments are held in their order, which a real crystal may have lost at 300 K. Another order, even of nearly the same energy, can halve or double a heavy mass.", "Values are capped at 50 mₑ. A heavier mass is only rough, and the interpolation's noise can make it far too light.", "Coordinates of k are in the reciprocal axes of the conventional cell.", "The remaining notes are on the crystal's structure and ground state.", "Without a U, the gap in r²SCAN+rVV10 of a compound with moments on an open d shell can be several times too narrow.", "r²SCAN+rVV10 can choose the wrong magnetic order, or give one to a crystal that really has none."], "caution": "Some of these results are doubtful; see the notes after them.", "values": {"electron_mass_mₑ": "over 50", "electron_masses_by_direction_mₑ": {"along a": "over 50", "at 5° from b": "over 50", "normal to the ab plane": "over 50"}, "electron_density_of_states_mass_mₑ": 14, "effective_density_of_conduction_states_at_300_K_per_cm3": 1.3e+21, "conduction_bottom_at": "zone-boundary point k = (0, 0.5, 0)", "distance_to_the_next_conduction_band_of_its_spin_eV": 0.11, "distance_to_the_conduction_bottom_of_the_other_spin_eV": 0.1, "hole_mass_mₑ": "over 50", "hole_masses_by_direction_mₑ": {"at 17° from the normal to the bc plane": 33, "at 14° from b": "over 50", "normal to the ab plane": "over 50"}, "hole_density_of_states_mass_mₑ": 9.3, "effective_density_of_valence_states_at_300_K_per_cm3": 7.1e+20, "valence_top_at": "zone-boundary point k = (0, 0.5, 0)", "distance_to_the_next_valence_band_of_its_spin_eV": 0.51, "distance_to_the_valence_top_of_the_other_spin_eV": 0.52}, "structure": {"cell": {"a": 6.077, "b": 7.167, "c": 15.834, "alpha": 99.79, "beta": 99.19, "gamma": 94.06}, "sites": [["N", "2i", 0.1658, 0.2155, 0.0946], ["N", "2i", 0.1751, 0.7553, 0.0798], ["N", "2i", 0.4535, 0.4308, 0.1463], ["H", "2i", 0.0263, 0.9137, 0.5733], ["H", "2i", 0.0967, 0.6595, 0.3003], ["H", "2i", 0.1575, 0.3789, 0.5277], ["H", "2i", 0.2371, 0.234, 0.3477], ["H", "2i", 0.2003, 0.8389, 0.4507], ["H", "2i", 0.2357, 0.4212, 0.7947], ["H", "2i", 0.2684, 0.8636, 0.8812], ["H", "2i", 0.2636, 0.5634, 0.6768], ["H", "2i", 0.2708, 0.5015, 0.9085], ["H", "2i", 0.3998, 0.2865, 0.0147], ["H", "2i", 0.4134, 0.036, 0.6482], ["H", "2i", 0.4049, 0.302, 0.8657], ["H", "2i", 0.4283, 0.178, 0.4628], ["H", "2i", 0.4669, 0.9928, 0.1981], ["Ni", "1a", 0, 0, 0], ["C", "2i", 0.0018, 0.199, 0.2282], ["C", "2i", 0.0675, 0.183, 0.3154], ["C", "2i", 0.081, 0.9007, 0.6405], ["C", "2i", 0.1614, 0.2816, 0.1815], ["C", "2i", 0.2158, 0.8724, 0.8134], ["C", "2i", 0.2591, 0.6498, 0.3383], ["C", "2i", 0.298, 0.9694, 0.6823], ["C", "2i", 0.3182, 0.7513, 0.4228], ["C", "2i", 0.3204, 0.3687, 0.5653], ["C", "2i", 0.3403, 0.4197, 0.2142], ["C", "2i", 0.3425, 0.3085, 0.0763], ["C", "2i", 0.3532, 0.44, 0.8556], ["C", "2i", 0.3644, 0.9542, 0.7688], ["C", "2i", 0.3793, 0.4719, 0.6497], ["C", "2i", 0.4093, 0.5357, 0.3013], ["C", "2i", 0.4718, 0.2575, 0.5288], ["O", "2i", 0.0105, 0.1841, 0.9115], ["O", "2i", 0.267, 0.8326, 0.0262]], "relaxed_in": "r²SCAN+rVV10", "starting_structure": "a measured one from the Crystallography Open Database"}, "ground_state": {"method": "r²SCAN+rVV10", "program": "dft", "energy_above_hull_meV_per_atom": 264, "magnetic_order": "ferromagnetic", "kind_of_order_is_decided_in_this_method": false}, "notes_on_the_results": {"notes": ["Electrons, whose edge lies at the zone-boundary point k = (0, 0.5, 0): 570 mₑ along a, 2600 at 5° from b and 39000 normal to the ab plane, with a harmonic mean of 1400. Their density-of-states mass, that of one band with both spins which would hold as many carriers as all their valleys do, is 13.7 mₑ. At the edge's own wavevector, the next band of its spin lies 0.18 eV higher. Among the states within 0.1 eV of the edge, that vertical distance falls to about 0.11 eV. The other spin's edge lies about 0.10 eV higher.", "Holes, whose edge lies at the zone-boundary point k = (0, 0.5, 0): 32.7 mₑ at 17° from the normal to the bc plane, 140 at 14° from b and 16000 normal to the ab plane, with a harmonic mean of 79. Their density-of-states mass, that of one band with both spins which would hold as many carriers as all their valleys do, is 9.26 mₑ. At the edge's own wavevector, the next band of its spin lies 0.53 eV lower. Among the states within 0.1 eV of the edge, that vertical distance falls to about 0.51 eV. The other spin's edge lies about 0.52 eV lower.", "HSE06 puts the conduction bottom in the other spin, so the electrons' masses may differ from these.", "The gap of these bands, 2.33 eV, is well under HSE06's, 3.99, but HSE06 can overstate the gaps of such compounds, so either may be the nearer.", "The remaining notes are on the crystal's structure and ground state.", "The magnetic order is undecided, since the lowest states are too close to rank with confidence."], "on_the_method": {"known_error": "We have no test on magnets or on crystals of molecules or on bands as narrow as its electrons' and holes', whose masses depend strongly on the functional, and whose real carriers often hop as small polarons."}}, "run_times": {"this_property": ["r²SCAN+rVV10 single point with band energies, 4 runs (71 atoms, 64 k-points, spin-polarised): from 2.4 min (bands at 51 k-points) to 3.7 min (bands at 320 k-points) on 16 vCPUs (Intel Xeon), summing to 12 min.", "BoltzTraP2, band interpolation and Boltzmann transport (71 atoms, 7 bands, 51 irreducible k-points): 3 s on 4 vCPUs (AMD EPYC).", "Together these used 3.2 vCPU-hours."]}}